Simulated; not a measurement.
{"property": "adsorption energy", "adsorbate": "CO", "adsorbate_name": "carbon monoxide", "adsorbate_formula": "CO", "surface": "a free monolayer of h-BN", "series": ["Adsorption of light diatomic gases on a free monolayer of h-BN, changing the molecule", "Adsorption of CO on layered materials, changing the material"], "definition": "The energy of the slab with one adsorbate, less those of the relaxed clean slab and the free adsorbate, so that a negative one means binding. It has no zero-point, thermal or spin–orbit term.", "method": "Plane-wave PAW DFT, with a dipole correction and Gaussian smearing of 0.01 eV, extrapolated to none. r²SCAN+rVV10 relaxed the slabs at a cutoff of 570 eV with the Γ point. rev-vdW-DF2, RPBE-D3, HSE06-D3 and ωB97M-V are self-consistent single points on those structures, at 510 eV (570 for ωB97M-V). D3 is the dftd3 library's, with zero damping for RPBE and Becke–Johnson damping for HSE06. The free adsorbate is in a box, at Γ. The DFT code's cutoffs are the middle of a smooth edge, and its single points have its search for lower electronic states. The slab's runs have no spin, and that with the adsorbate was tested for a magnetic state.", "slab": "The sheet has the bulk crystal's lattice, and one atom is held so that it can't drift. Its cell has 25 B and 25 N, and one adsorbate on one side, which is 0.74 per nm².", "search": "The learned potential PET-MAD with D3 proposed poses from 80 starts and 24 further moves. DFT took a few steps in 10 trials, and went on to relax 4. The search was for the whole molecule, and didn't look for its reactions, whose products may lie much lower. Starts were put in contact, so a barrier may lie between the gas and a structure here.", "known_errors": "Against 9 measured energies of hydrocarbons, N₂ and CO on graphite or graphene, r²SCAN+rVV10 passed our check. It missed them by 0.01 eV on average (3% of their mean), and changes between like cases by 0.02 eV (7%). The other methods' errors in the energies were 6% in rev-vdW-DF2 and 6% in RPBE-D3. No other layered crystal was checked, so this case counts as unchecked. In 76 adsorptions of molecules on silicon and, less often, its oxide and nitride, mostly weak ones, the mean differences from our values corrected to CCSD(T) were 8% (0.05 eV) for r²SCAN+rVV10, 10% for rev-vdW-DF2, 12% for ωB97M-V, 15% for RPBE-D3 and 17% for HSE06-D3. In 70 random cases, two searches that were at least as thorough as this one differed by over 0.05 eV in five (by up to 1.2 eV, or about 50%), and in a sixth only one of them found a minimum with the molecule whole. So a lower structure is missed in a few per cent or more. In 25 cases, 1.3 to 2 times the area moved the energy by 0.02 eV on average (1%), and 0.19 at most. In 27 cases on nine crystalline faces, a slab half as thick again moved it by 0.01 eV on average (1%) and 0.08 at most, but on rutile TiO₂(110) the thickness moved it by up to 0.3 eV (12%).", "adsorption_energy_eV": {"r²SCAN+rVV10": -0.12, "rev-vdW-DF2": -0.11, "RPBE-D3": -0.12, "HSE06-D3": -0.13, "ωB97M-V": -0.13}, "agreement": "The 5 functionals agree on the sign. They span 0.02 eV, or 17% of r²SCAN+rVV10's value.", "in_r²SCAN+rVV10": {"geometry": {"about": "A bond here is a distance within 0.4 Å of the sum of two covalent radii, or 0.3 Å with H.", "binding": "No atom of it is within bonding distance of the surface, and it has no ordinary hydrogen bond.", "pair_that_comes_nearest_to_a_bond_ang": {"adsorbate C to surface B": 3.2}, "height_of_its_lowest_C_over_the_outermost_B_and_N_ang": 3.1, "its_most_changed_bonds_free_and_adsorbed_ang": {"C–O": [[1.126, 1.127]]}, "largest_move_in_the_slab_but_for_H_ang": {"N": 0.03}, "shortest_distance_to_its_periodic_images_ang": 11.55}, "parts_of_the_energy_eV": {"straining_the_slab": 0.0, "straining_the_adsorbate": 0.0, "joining_the_two_in_those_shapes": -0.12}, "rVV10's_term_within_the_whole_eV": -0.08, "bader_charges_e": {"net_on_the_adsorbate's_atoms": -0.01}, "dipole_of_the_free_adsorbate_debye": 0.18, "shift_of_the_vacuum_level_on_adsorption_eV": 0.01, "vibrations": {"about": "Harmonic and unscaled. The slab is fixed. Modes against the surface are rough, and those under 100 cm⁻¹ aren't listed.", "free_per_cm": [2196], "adsorbed_per_cm": [2185], "change_of_zero_point_energy_on_adsorption_eV": 0.01}, "structure": {"about": "In Å, from the slab's nearest atom, with z along the outward normal.", "cell_ang": [[12.503, 0.0, 0.0], [-6.251, 10.828, 0.0], [0.0, 0.0, 17.0]], "adsorbate": ["C 0.63 0.34 3.12", "O 1.59 0.90 3.25"], "nearest_atoms_of_the_slab": ["B 0.00 0.00 0.00", "N 1.25 -0.72 0.00", "N 0.00 1.45 0.00", "N 2.50 1.45 0.00", "B 2.50 0.00 0.00", "B 1.25 2.17 0.00", "N -1.25 -0.72 0.00", "B 1.25 -2.17 0.01", "B -1.25 2.17 0.01", "B 3.75 2.17 0.01"]}}, "orbital_levels_from_the_vacuum_eV": {"about": "A thin slab's edges differ from a thick crystal's, and may be those of either face. An empty level within 1.2 eV of the vacuum is left out.", "r²SCAN+rVV10": {"clean_slab_over_the_whole_zone": {"highest_filled": -6.03}, "free_adsorbate": {"highest_filled": -9.43, "lowest_empty": -1.61}, "clean_slab_on_the_mesh": {"highest_filled": -6.44}, "with_the_adsorbate_on_the_mesh": {"highest_filled": -6.44, "lowest_empty": -1.69, "shares_of_those_on_the_adsorbate": [0.0, 0.91]}}, "HSE06": {"clean_slab_over_the_whole_zone": {"highest_filled": -6.57}, "free_adsorbate": {"highest_filled": -10.32}, "clean_slab_on_the_mesh": {"highest_filled": -7.0}, "with_the_adsorbate_on_the_mesh": {"highest_filled": -7.01, "shares_of_those_on_the_adsorbate": [0.0]}}}, "runs_below": "They are those on the slab with its adsorbate, and any that ran out of memory. The references' had like inputs, and are left out with their warnings. The first steps were stopped after six on purpose, which the DFT code can call a failure.", "run_times": ["search for poses with the learned potential PET-MAD-S 1.6.0 and D3 (52 atoms): 596 s on 16 vCPUs (AMD EPYC).", "r²SCAN+rVV10 first steps from several poses in the DFT code, 3 runs (52 atoms): 83 to 169 s each on 8 vCPUs (AMD EPYC).", "r²SCAN+rVV10 relaxation, 4 runs (52 atoms): 20 to 23 s each on 8 vCPUs (AMD EPYC).", "r²SCAN+rVV10 forces at displaced structures, for vibrations, in the DFT code (52 atoms): 153 s on 8 vCPUs (AMD EPYC).", "r²SCAN+rVV10 single point, 2 runs (52 atoms): 36 to 92 s each on 8 vCPUs (AMD EPYC).", "rev-vdW-DF2 and RPBE single points (52 atoms): 20 s on 8 vCPUs (AMD EPYC).", "HSE06 single point (52 atoms): 11 s on one H200.", "ωB97M-V single point (52 atoms): 11 s on one H200."]}